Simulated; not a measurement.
{"formula": "NaCl", "space_group": "Fm-3m", "property": "the elastic constants, and the bulk, shear and Young's moduli", "method": {"name": "small strains, starting from the crystal as relaxed in r²SCAN+D3", "program": "our DFT code", "run_in": "r²SCAN+D3", "as_run": ["Our DFT code strained the relaxed crystal, in r²SCAN+D3."], "in_general": "The cell is strained slightly along each independent direction, its atoms are relaxed, and the elastic constants are read from the stresses, in the ground state's own method and magnetic order. The moduli are Hill's means for a dense polycrystal at 0 K. They say how a perfect crystal gives at first, and nothing of when it yields or breaks. Our DFT code, VASP or ABINIT gives the forces and stresses, and our own scripts fit the constants to them. Outside our DFT code they also relax the atoms, and they correct VASP's stress for its cutoff."}, "notes": ["Our DFT code strained the relaxed crystal, in r²SCAN+D3."], "values": {"bulk_modulus_in_GPa": 30, "shear_modulus_in_GPa": 18, "Young's_modulus_in_GPa": 46}, "structure": {"cell": {"a": 5.555}, "sites": [["Na", "4a", 0, 0, 0], ["Cl", "4b", 0.5, 0.5, 0.5]], "relaxed_in": "r²SCAN+D3", "starting_structure": "a measured one from the Crystallography Open Database"}, "notes_on_the_results": {"notes": ["Elastic constants in GPa (atoms relaxed under strains of about 1%): C₁₁ = 66.6, C₁₂ = 11.3, C₄₄ = 13.9.", "A polycrystal, by Hill's mean: bulk modulus 29.7 GPa, shear modulus 18.4 GPa, Young's modulus 45.7 GPa, Poisson's ratio 0.24."]}, "run_times": {"this_calculation": ["Our DFT code, r²SCAN+D3 relaxation in a fixed cell for the elastic constants, 2 runs (2 atoms, 432 k-points, 1 step): 2 to 3 s each on 4 vCPUs (Intel Xeon)."]}}